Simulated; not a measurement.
{"formula": "VW14Mo", "space_group": "Cmmm", "property": "electric field gradients and quadrupole couplings", "method": {"name": "r²SCAN", "program": "dft", "known_error": "In our tests on 74 crystals, 83 quadrupole couplings of various elements lay typically 10% from the measured ones, and within 25% four times in five, though small ones can be far off."}, "notes": ["The gradients are for atoms at rest. Vzz is the tensor's principal value of largest size. A coupling is the size of eQVzz/h, for the isotope's tabulated quadrupole moment Q (Stone, IAEA, INDC(NDS)-0833, 2021). A site's number counts its element's sites in the structure's order.", "Spin–orbit coupling is left out, which can move the gradients at and beside W. In our tests it moved some heavy elements' by next to nothing, and Bi's in Bi₂Se₃ by over half.", "We haven't compared a gradient at W3 and W6 with measurement, so the known error doesn't cover it."], "caution": "Some of these results are doubtful; see the notes after them.", "structure": {"cell": {"a": 6.313, "b": 8.933, "c": 8.922}, "sites": [["V", "2a", 0, 0, 0], ["W", "2c", 0.5, 0, 0.5], ["W", "2d", 0, 0, 0.5], ["W", "4e", 0.25, 0.25, 0], ["W", "4f", 0.25, 0.25, 0.5], ["W", "8n", 0, 0.2493, 0.2487], ["W", "8o", 0.2488, 0, 0.248], ["Mo", "2b", 0.5, 0, 0]], "relaxed_in": "r²SCAN", "starting_structure": "a calculated one from the Alexandria database"}, "values": {"sites": {"V": {"Vzz_1e21_V_per_m2": -0.01}, "W1": {"Vzz_1e21_V_per_m2": null}, "W2": {"Vzz_1e21_V_per_m2": null}, "W3": {"Vzz_1e21_V_per_m2": -4.79, "asymmetry": 0.97}, "W4": {"Vzz_1e21_V_per_m2": null}, "W5": {"Vzz_1e21_V_per_m2": null}, "W6": {"Vzz_1e21_V_per_m2": 2.73, "asymmetry": 0.77}, "Mo": {"Vzz_1e21_V_per_m2": null}}}, "ground_state": {"method": "r²SCAN", "program": "dft", "energy_above_hull_meV_per_atom": 0, "magnetic_order": "none"}, "notes_on_the_results": {"notes": ["In 10²¹ V/m², Vzz comes out as +0.36 (asymmetry 0.67) at W1, +0.68 (asymmetry 0.58) at W2, −0.63 (asymmetry 0.55) at W4, −1.07 (asymmetry 0.89) at W5 and −0.65 (asymmetry 0.72) at Mo. That isn't given as a value, since it changes much with the k-points.", "At V, a coarser mesh of k-points changes the gradient by 236%.", "By Löwdin's projections, V's d orbitals hold 3.90 electrons, and dxy + dx²−y² − (dxz + dyz)/2 − dz² is 0.00, with z along the axis of Vzz. These counts move charge from anions to cations, so they compare only between sites with like neighbours, and to about 0.03 electron. A positive imbalance makes Vzz more positive, but uneven p orbitals, which aren't counted, often outweigh it.", "At W3 and W6, a coarser mesh of k-points may change the gradient by up to a quarter, or by 0.04 × 10²¹ V/m² where it is small.", "At V the asymmetry comes out as 0.42, with Vzz along c, and 51V's coupling and highest NQR line as 0.018 and 0.004 MHz. Only Vzz is given as a value, and it shows only that the gradient is near zero, since in a metal so small a one may be mostly the k-mesh's noise.", "Where the asymmetry is near 1, Vzz's sign and axis say little."]}, "run_times": {"this_property": ["r²SCAN single point with electric field gradients, 2 runs (16 atoms): 16 s (360 k-points) and 25 s (800 k-points) on 16 vCPUs (AMD EPYC).", "r²SCAN single point (16 atoms, 864 k-points): 44 s on 16 vCPUs (AMD EPYC).", "Together these used 23 vCPU-minutes."]}}